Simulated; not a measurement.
{"formula": "YCu7O12", "space_group": "Im-3", "property": "phonon spectrum", "method": {"name": "harmonic phonons by finite displacements in r²SCAN", "program": "The DFT code for the forces and phonopy 4.13 for the interpolation, with our own scripts for the force constants and sums", "known_error": "In our tests of r²SCAN on magnetic insulators, mostly with a U, the highest optical frequency at Γ, without any longitudinal shift, was typically 1% from the measured one and at worst 35% (17 crystals), and the entropy, which lacks the spins' part, up to 22% too low (4)."}, "notes": ["The force constants are from frozen waves at 3 distinct wavevectors, on a superlattice that is at least 12 Å across.", "The LO–TO splitting is from Born charges and ε∞ found by perturbation theory with PBEsol+U, on the crystal as relaxed in PBEsol+U, with a U of 7 eV on Cu, so the longitudinal modes and the highest frequency are less sure than the rest.", "The sums over the modes are given whether or not the crystal survives to each temperature, and leave out anharmonicity, thermal expansion and the spins' part.", "An instability between the calculated wavevectors could be missed, as could a weak one to a uniform strain.", "The Debye temperature is that of a Debye spectrum with the same mean frequency, and can lie far from the usual one, which rests on the sound waves.", "The dispersion's lines are in the reciprocal axes of the conventional cell, and run from Γ up to the wave that doubles the primitive cell. A point with * is interpolated, which is least sure for the lowest branches, and can make a real mode imaginary. At ζ = 0 the longitudinal modes have their shift for that direction.", "The remaining notes are on the crystal's structure and ground state.", "r²SCAN can choose the wrong magnetic order, or give one to a crystal that really has none."], "caution": "The crystal's structure or ground state is in some doubt; see the notes after the results.", "values": {"has_imaginary_modes": false, "highest_frequency_cm-1": 632, "optical_frequencies_at_gamma_cm-1": [131, 131, 131, 162, 162, 162, 188, 188, 188, 201, 201, 211, 220, 220, 220, 254, 254, 254, 298, 298, 298, 316, 316, 316, 341, 341, 351, 351, 351, 408, 408, 408, 428, 428, 428, 451, 473, 473, 473, 555, 555, 555, 558, 559, 559, 559, 565, 565, 568, 602, 602, 607, 607, 607, 632, 632, 632], "frequencies_at_zone_boundary_cm-1": {"N": [103, 109, 121, 133, 144, 148, 153, 162, 175, 180, 182, 185, 197, 202, 207, 231, 233, 234, 238, 252, 254, 267, 273, 278, 283, 293, 310, 338, 340, 346, 367, 377, 394, 395, 395, 444, 444, 476, 498, 500, 511, 517, 523, 523, 535, 537, 550, 560, 562, 564, 589, 590, 600, 603, 607, 612, 616, 620, 621, 626], "H": [143, 143, 143, 147, 147, 147, 176, 176, 176, 183, 183, 183, 186, 186, 186, 195, 195, 195, 264, 264, 264, 280, 280, 297, 305, 305, 305, 305, 305, 305, 393, 393, 398, 398, 398, 437, 457, 457, 500, 500, 500, 509, 509, 509, 541, 541, 541, 564, 579, 579, 579, 597, 608, 608, 608, 608, 608, 611, 611, 611]}, "dispersion_cm-1": {"(ζ, 0, 0)": {"ζ = 0": [0, 0, 0, 131, 131, 135, 162, 162, 162, 188, 188, 189, 201, 201, 211, 220, 220, 220, 254, 254, 254, 298, 298, 300, 316, 316, 316, 341, 341, 351, 351, 351, 408, 408, 410, 428, 428, 428, 451, 473, 473, 473, 555, 555, 555, 558, 559, 559, 565, 565, 568, 579, 602, 602, 607, 607, 608, 632, 632, 632], "ζ = 1/2*": [85, 89, 135, 137, 140, 157, 162, 165, 167, 173, 181, 182, 186, 192, 199, 209, 240, 240, 242, 263, 265, 268, 274, 283, 299, 307, 308, 324, 336, 342, 370, 375, 398, 399, 401, 440, 445, 461, 472, 475, 507, 523, 524, 527, 544, 547, 551, 554, 568, 576, 580, 586, 599, 606, 610, 612, 615, 617, 622, 623], "ζ = 1": [143, 143, 143, 147, 147, 147, 176, 176, 176, 183, 183, 183, 186, 186, 186, 195, 195, 195, 264, 264, 264, 280, 280, 297, 305, 305, 305, 305, 305, 305, 393, 393, 398, 398, 398, 437, 457, 457, 500, 500, 500, 509, 509, 509, 541, 541, 541, 564, 579, 579, 579, 597, 608, 608, 608, 608, 608, 611, 611, 611]}, "(ζ, ζ, 0)": {"ζ = 0": [0, 0, 0, 131, 131, 135, 162, 162, 162, 188, 188, 189, 201, 201, 211, 220, 220, 220, 254, 254, 254, 298, 298, 300, 316, 316, 316, 341, 341, 351, 351, 351, 408, 408, 410, 428, 428, 428, 451, 473, 473, 473, 555, 555, 555, 558, 559, 559, 565, 565, 568, 579, 602, 602, 607, 607, 608, 632, 632, 632], "ζ = 1/4*": [62, 63, 114, 132, 134, 143, 159, 162, 169, 174, 182, 187, 189, 199, 210, 213, 220, 246, 248, 255, 261, 286, 286, 291, 298, 299, 313, 337, 343, 348, 358, 363, 401, 402, 403, 438, 448, 451, 459, 482, 489, 494, 534, 538, 545, 552, 557, 564, 566, 568, 581, 584, 601, 604, 608, 611, 614, 623, 626, 627], "ζ = 1/2": [103, 109, 121, 133, 144, 148, 153, 162, 175, 180, 182, 185, 197, 202, 207, 231, 233, 234, 238, 252, 254, 267, 273, 278, 283, 293, 310, 338, 340, 346, 367, 377, 394, 395, 395, 444, 444, 476, 498, 500, 511, 517, 523, 523, 535, 537, 550, 560, 562, 564, 589, 590, 600, 603, 607, 612, 616, 620, 621, 626]}, "(ζ, ζ, ζ)": {"ζ = 0": [0, 0, 0, 131, 131, 135, 162, 162, 162, 188, 188, 189, 201, 201, 211, 220, 220, 220, 254, 254, 254, 298, 298, 300, 316, 316, 316, 341, 341, 351, 351, 351, 408, 408, 410, 428, 428, 428, 451, 473, 473, 473, 555, 555, 555, 558, 559, 559, 565, 565, 568, 579, 602, 602, 607, 607, 608, 632, 632, 632], "ζ = 1/2*": [124, 124, 124, 143, 143, 145, 145, 145, 174, 174, 174, 198, 198, 198, 222, 247, 247, 247, 249, 249, 249, 255, 262, 262, 286, 286, 286, 343, 343, 343, 380, 380, 380, 389, 389, 443, 486, 486, 506, 506, 506, 524, 524, 524, 536, 536, 536, 550, 566, 566, 566, 597, 606, 606, 606, 611, 611, 625, 625, 625], "ζ = 1": [143, 143, 143, 147, 147, 147, 176, 176, 176, 183, 183, 183, 186, 186, 186, 195, 195, 195, 264, 264, 264, 280, 280, 297, 305, 305, 305, 305, 305, 305, 393, 393, 398, 398, 398, 437, 457, 457, 500, 500, 500, 509, 509, 509, 541, 541, 541, 564, 579, 579, 579, 597, 608, 608, 608, 608, 608, 611, 611, 611]}}, "density_of_states": {"bin_width_cm-1": 40, "percent_of_modes": [0, 1, 2, 8, 12, 6, 9, 7, 5, 7, 1, 5, 6, 10, 7, 13]}, "mean_frequency_cm-1": 372, "mean_frequency_by_element_cm-1": {"Y": 144, "Cu": 270, "O": 450}, "debye_temperature_of_the_mean_frequency_K": 713, "widest_gap_cm-1": 18, "branch_groups": [{"branches": 35, "range_cm-1": [0, 410], "kinetic_energy_percent": {"Cu": 53, "O": 39}}, {"branches": 25, "range_cm-1": [428, 632], "kinetic_energy_percent": {"O": 90}}], "zero_point_energy_meV_per_atom": 69.1, "vibrational_free_energy_meV_per_atom": {"50 K": 69, "100 K": 68, "200 K": 61, "298 K": 47, "600 K": -32, "1000 K": -191}, "vibrational_entropy_J_per_K_mol_atoms": {"50 K": 0.6, "100 K": 3.2, "200 K": 10.4, "298 K": 17.1, "600 K": 32.0, "1000 K": 44.1}, "isochoric_heat_capacity_J_per_K_mol_atoms": {"50 K": 1.7, "100 K": 6.6, "200 K": 14.5, "298 K": 18.8, "600 K": 23.1, "1000 K": 24.2}, "isochoric_specific_heat_at_298_K_J_per_g_K": 0.518, "mean_on_site_force_constant_N_per_m": {"Y": 120, "Cu": 335, "O": 212}, "rms_displacement_along_one_axis_at_298_K_Å": {"Y": 0.071, "Cu": 0.057, "O": 0.073}, "rms_displacement_along_one_axis_at_0_K_Å": {"Y": 0.038, "Cu": 0.035, "O": 0.053}}, "structure": {"cell": {"a": 7.227}, "sites": [["Y", "2a", 0, 0, 0], ["Cu", "6b", 0, 0.5, 0.5], ["Cu", "8c", 0.25, 0.25, 0.25], ["O", "24g", 0, 0.1691, 0.3075]], "relaxed_in": "r²SCAN", "starting_structure": "a calculated one from the Materials Project"}, "ground_state": {"method": "r²SCAN", "program": "dft", "energy_above_hull_meV_per_atom": 24, "magnetic_order": "antiferromagnetic"}, "notes_on_the_results": {"notes": ["The optical frequencies at Γ are without the shift of the longitudinal modes, which takes none above the highest.", "The zone's boundary is listed only where a wave doubles the cell. The softest mode there has 54% of its kinetic energy on Y, 33% on Cu and 13% on O, and moves the atoms mostly across the wavevector. Y moves furthest.", "The forces are those of its calculated antiferromagnetic order at 0 K.", "The remaining notes are on the crystal's structure and ground state.", "Without a U, the gap in r²SCAN of a compound with moments on an open d shell can be several times too narrow."]}, "run_times": {"this_property": ["r²SCAN single point, 30 runs (spin-polarised): from 38 s (40 atoms, 128 k-points) to 8.7 min (80 atoms, 64 k-points) on 16 vCPUs (AMD EPYC), summing to 2.8 h.", "PBEsol+U single point, 6 runs (40 atoms, 32 k-points, spin-polarised): 23 to 62 s each on 4 vCPUs (AMD EPYC), summing to 4.7 min.", "PBEsol+U single point, 2 runs (40 atoms, spin-polarised): 10 s (128 k-points) and 14 s (5×5×5 k-mesh) on 16 vCPUs (AMD EPYC).", "PBEsol+U search for the lowest filling of the orbitals (40 atoms, 2×2×2 k-mesh, spin-polarised, light settings): 52 s on 4 vCPUs (AMD EPYC).", "PBEsol+U relaxation (40 atoms, 54 k-points, spin-polarised, 5 steps): 20 s on 16 vCPUs (AMD EPYC).", "PBEsol+U single point with band energies, 4 runs (40 atoms, 5×5×5 k-mesh, spin-polarised): from 20 s (bands at 15 k-points) to 59 s (bands at 37 k-points) on 16 vCPUs, summing to 2.2 min.", "PBEsol+U DFPT permittivity and Born charges with their ground state (40 atoms, 5×5×5 k-mesh, 10×10×10 k-mesh for the field's response in a reduced basis, spin-polarised): 9.9 min on 32 vCPUs (AMD EPYC).", "phonopy, phonon spectrum and thermal properties from given force constants (20 atoms): 3 s on 4 vCPUs (AMD EPYC).", "phonopy, phonon density of states from given force constants (20 atoms): 2 s on 4 vCPUs (AMD EPYC).", "phonopy, phonon dispersion from given force constants (20 atoms): 2 s on 4 vCPUs (AMD EPYC).", "Together these used 52 vCPU-hours."]}}